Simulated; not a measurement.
{"material": "amorphous Al₀.₈B₀.₂O₁.₅ on AlGaAs₂", "family": "amorphous insulators on silicon, germanium and other cubic channels", "design": {"channel": "AlGaAs2", "host": "Al", "guest": "B", "share": 0.2, "nitrogen": 0}, "what": "one periodic stack of amorphous Al₀.₈B₀.₂O₁.₅ and AlGaAs₂(001), with two interfaces", "formula": "Al75Ga24As40B13O108", "method": "A stack is periodic, with two abrupt interfaces on AlGaAs₂(001), and has no native oxide, interlayer, hydrogen or fixed charge. Both of the channel's faces end in Al and Ga. The insulator has just enough extra anions to take the electrons of the faces' cut bonds. The channel is an unstrained, ordered cell of eight atoms, and not a random alloy. The insulator was melted and quenched between the faces by the learned potential PET-MAD, with every mass set to 25 u, under restraints that keep the channel whole, its back bonds free of anions, the anions apart and the film unpolarised. Then r²SCAN relaxed it for up to about eight steps at one k-point, with the channel's inner planes held, and lined up the two sides by the potentials at their atoms. The insulator's edges are medians over 6 cells of the glass alone, which PET-MAD quenched and r²SCAN relaxed. They are from PBE0 with 1/ε∞ of exact exchange, in one snapshot of PET-MAD's zero-point and 300 K vibrations. The channel's edges are HSE06's at r²SCAN's lattice, with the valence edge raised as spin–orbit coupling raises r²SCAN's. The code is our DFT code, but for the channel's lattice and spin–orbit shift and the glass's ε∞, which are VASP's.", "check_against_measurements": {"summary": "This method failed its check, against internal photoemission from one group on 12 channels and photoemission from seven groups on silicon. Between channels, a change in the insulator's conduction edge over the channel's valence edge was 0.68 eV off (root mean square), where 0.5 was allowed and predicting no change gives 0.70. A change of insulator was 0.69 eV off for electrons, against 0.64, and 0.87 for holes, against 0.92. Without silica, both were about twice as far off as predicting no change. Against internal photoemission, the conduction edges of insulators other than silica lay 0.5 eV too low on silicon, on average, and 0.5 eV too high on germanium. Barriers for holes were 0.7 eV too high on average, and Al₂O₃'s and HfO₂'s on silicon 0.9 to 2.3 eV too high. Nine of the alloy channels weren't compared, SiGe among them. The channel's gap, which the barrier for electrons subtracts, is unchecked, as are the density, the permittivity and the bonds.", "properties": {}}, "caveats": ["The potential feels no long-range field, and it sets where the ions near the interface end up, and so the interface's dipole. Melting eight pairs again in r²SCAN moved their mean barriers by up to 0.7 eV, and the standard errors leave that out.", "A stack has a gap if r²SCAN gives it over 0.3 eV at its one k-point. The others are averaged in, and the mean is unsound if they are the majority.", "By our own rule, a cell is partly crystallised if its cations' strongest Bragg peak is over half a perfect crystal's. Glassy ones have 0.15 to 0.4 of it, and some lie between.", "The hybrid's gaps of these glasses can miss those of real films by about 2 eV either way. Silica's is 9.9 eV against a measured 8.9 (Afanas'ev and Stesmans, 2000)."], "this_stack": {"electron_barrier_ev": 2.03, "hole_barrier_ev": 3.917, "r2scan_gap_at_one_k_point_ev": 2.073}, "mean_of_all_stacks": {"electron_barrier_ev": 1.812, "hole_barrier_ev": 4.135, "percent_with_a_gap": 100.0}, "partly_crystallised": false, "strongest_bragg_peak_of_the_cations": 0.155, "mean_atom_of_the_channel_faces": {"bonds_to_insulator_anions": 2.062, "bonds_to_insulator_cations": 0.375, "bonds_along_the_face": 0.0, "share_with_under_four_bonds": 0.125}, "largest_force_left_ev_angstrom": 0.067, "quench_ps": 13.8, "structure_from_learned_potential": {"lattice_angstrom": [[11.347, 0.0, 0.0], [0.0, 11.347, 0.0], [0.0, 0.0, 31.727]], "sites_fractional": [["Al", 0.0182, 0.9929, 0.4561], ["Ga", 0.2756, 0.3016, 0.4437], ["Al", 0.9786, 0.48, 0.4452], ["Ga", 0.2556, 0.7423, 0.4334], ["Al", 0.4974, 0.0157, 0.4603], ["Ga", 0.7841, 0.2763, 0.4311], ["Al", 0.5116, 0.514, 0.461], ["Ga", 0.7214, 0.7336, 0.4381], ["As", 0.1226, 0.3802, 0.3992], ["As", 0.3826, 0.1373, 0.408], ["As", 0.1267, 0.8829, 0.4009], ["As", 0.3909, 0.6158, 0.4004], ["As", 0.6193, 0.3868, 0.4056], ["As", 0.8794, 0.1033, 0.4039], ["As", 0.6075, 0.8868, 0.4048], ["As", 0.8736, 0.6264, 0.4014], ["Al", 0.0003, 0.2427, 0.3586], ["Ga", 0.2576, 0.0113, 0.3591], ["Al", 0.9995, 0.7526, 0.3573], ["Ga", 0.2515, 0.5014, 0.3565], ["Al", 0.5027, 0.2541, 0.3593], ["Ga", 0.7444, 0.9969, 0.3583], ["Al", 0.5001, 0.7535, 0.3571], ["Ga", 0.7489, 0.5015, 0.3572], ["As", 0.1246, 0.125, 0.3129], ["As", 0.3754, 0.375, 0.3129], ["As", 0.1246, 0.625, 0.3129], ["As", 0.3754, 0.875, 0.3129], ["As", 0.6246, 0.125, 0.3129], ["As", 0.8754, 0.375, 0.3129], ["As", 0.6246, 0.625, 0.3129], ["As", 0.8754, 0.875, 0.3129], ["Al", 0.0, 0.0, 0.2682], ["Ga", 0.25, 0.25, 0.2682], ["Al", 0.0, 0.5, 0.2682], ["Ga", 0.25, 0.75, 0.2682], ["Al", 0.5, 0.0, 0.2682], ["Ga", 0.75, 0.25, 0.2682], ["Al", 0.5, 0.5, 0.2682], ["Ga", 0.75, 0.75, 0.2682], ["As", 0.1246, 0.375, 0.2235], ["As", 0.3754, 0.125, 0.2235], ["As", 0.1246, 0.875, 0.2235], ["As", 0.3754, 0.625, 0.2235], ["As", 0.6246, 0.375, 0.2235], ["As", 0.8754, 0.125, 0.2235], ["As", 0.6246, 0.875, 0.2235], ["As", 0.8754, 0.625, 0.2235], ["Al", 0.0, 0.25, 0.1788], ["Ga", 0.25, 0.0, 0.1788], ["Al", 0.0, 0.75, 0.1788], ["Ga", 0.25, 0.5, 0.1788], ["Al", 0.5, 0.25, 0.1788], ["Ga", 0.75, 0.0, 0.1788], ["Al", 0.5, 0.75, 0.1788], ["Ga", 0.75, 0.5, 0.1788], ["As", 0.1246, 0.125, 0.1341], ["As", 0.3754, 0.375, 0.1341], ["As", 0.1246, 0.625, 0.1341], ["As", 0.3754, 0.875, 0.1341], ["As", 0.6246, 0.125, 0.1341], ["As", 0.8754, 0.375, 0.1341], ["As", 0.6246, 0.625, 0.1341], ["As", 0.8754, 0.875, 0.1341], ["Al", 0.0008, 0.9954, 0.0888], ["Ga", 0.2495, 0.2503, 0.0882], ["Al", 0.0105, 0.4916, 0.087], ["Ga", 0.2558, 0.7403, 0.0878], ["Al", 0.5079, 0.9895, 0.0893], ["Ga", 0.7618, 0.2377, 0.0898], ["Al", 0.5046, 0.496, 0.0893], ["Ga", 0.7511, 0.7495, 0.0893], ["As", 0.1325, 0.3674, 0.0371], ["As", 0.3779, 0.1147, 0.0472], ["As", 0.1191, 0.8551, 0.045], ["As", 0.3856, 0.6169, 0.0423], ["As", 0.6349, 0.3664, 0.0476], ["As", 0.8915, 0.1286, 0.0441], ["As", 0.6201, 0.8594, 0.0419], ["As", 0.8881, 0.6283, 0.0463], ["Al", 0.0437, 0.2359, 0.9806], ["Ga", 0.2241, 0.0073, 0.0096], ["Al", 0.9789, 0.7583, 0.9927], ["Ga", 0.2897, 0.4686, 0.9966], ["Al", 0.4967, 0.2492, 0.0064], ["Ga", 0.7712, 0.9811, 0.0112], ["Al", 0.508, 0.7196, 0.9887], ["Ga", 0.7481, 0.5152, 0.0085], ["Al", 0.9488, 0.3915, 0.6666], ["Al", 0.3134, 0.5818, 0.7282], ["O", 0.0333, 0.0285, 0.6967], ["Al", 0.6577, 0.9716, 0.6443], ["Al", 0.0455, 0.1742, 0.7165], ["Al", 0.0595, 0.2004, 0.5247], ["B", 0.4552, 0.7857, 0.7521], ["Al", 0.6294, 0.108, 0.9228], ["O", 0.2293, 0.0857, 0.8789], ["Al", 0.0963, 0.4906, 0.5302], ["B", 0.3427, 0.3533, 0.8609], ["Al", 0.8654, 0.8557, 0.5256], ["B", 0.9655, 0.6818, 0.8181], ["O", 0.6886, 0.223, 0.6484], ["O", 0.107, 0.0927, 0.9828], ["O", 0.7814, 0.4334, 0.7768], ["B", 0.5035, 0.9434, 0.873], ["O", 0.0566, 0.1202, 0.4787], ["Al", 0.5708, 0.2675, 0.6914], ["O", 0.202, 0.9414, 0.5271], ["O", 0.1917, 0.1901, 0.6969], ["O", 0.822, 0.3306, 0.8781], ["Al", 0.7986, 0.7268, 0.8674], ["Al", 0.8758, 0.3835, 0.926], ["Al", 0.1065, 0.3311, 0.887], ["O", 0.5509, 0.0124, 0.6812], ["Al", 0.9198, 0.4826, 0.7592], ["O", 0.8069, 0.2077, 0.817], ["B", 0.27, 0.2436, 0.5354], ["Al", 0.7544, 0.7221, 0.6022], ["O", 0.7371, 0.0241, 0.9489], ["O", 0.8492, 0.6425, 0.6344], ["Al", 0.1851, 0.0262, 0.6752], ["O", 0.6776, 0.6402, 0.5609], ["O", 0.9956, 0.8734, 0.4953], ["B", 0.1977, 0.7704, 0.8897], ["Al", 0.4751, 0.0083, 0.7914], ["Al", 0.8696, 0.9539, 0.9328], ["Al", 0.9555, 0.1541, 0.8162], ["O", 0.6082, 0.413, 0.6053], ["O", 0.8588, 0.854, 0.8896], ["O", 0.1971, 0.1642, 0.5561], ["O", 0.8805, 0.3715, 0.4585], ["O", 0.4074, 0.7212, 0.5724], ["O", 0.7579, 0.7672, 0.8141], ["O", 0.8407, 0.9505, 0.749], ["Al", 0.1283, 0.8052, 0.5159], ["O", 0.4282, 0.6306, 0.8606], ["B", 0.7705, 0.2381, 0.8604], ["B", 0.8366, 0.103, 0.5553], ["Al", 0.1821, 0.5336, 0.6614], ["Al", 0.674, 0.6801, 0.7753], ["O", 0.3474, 0.0227, 0.6779], ["O", 0.3529, 0.5591, 0.7777], ["B", 0.3262, 0.866, 0.9486], ["Al", 0.4847, 0.8745, 0.5872], ["O", 0.0174, 0.6879, 0.947], ["O", 0.128, 0.724, 0.5629], ["O", 0.9252, 0.2471, 0.6916], ["Al", 0.9105, 0.4092, 0.5695], ["Al", 0.5405, 0.7105, 0.8864], ["Al", 0.9913, 0.6747, 0.598], ["O", 0.2308, 0.3877, 0.8605], ["O", 0.4215, 0.3937, 0.8307], ["Al", 0.266, 0.6491, 0.5721], ["Al", 0.7253, 0.2963, 0.6016], ["O", 0.2521, 0.5139, 0.5422], ["O", 0.5555, 0.2093, 0.9553], ["O", 0.5567, 0.4397, 0.9126], ["O", 0.2961, 0.4508, 0.6954], ["O", 0.0273, 0.349, 0.5385], ["O", 0.1776, 0.6307, 0.7091], ["O", 0.9085, 0.2821, 0.9634], ["Al", 0.8532, 0.6546, 0.6911], ["Al", 0.2244, 0.0231, 0.5772], ["Al", 0.632, 0.731, 0.518], ["O", 0.9284, 0.006, 0.8278], ["B", 0.5767, 0.4733, 0.6438], ["O", 0.9567, 0.6157, 0.7843], ["Al", 0.4537, 0.5441, 0.8156], ["O", 0.6349, 0.6195, 0.9844], ["Al", 0.6435, 0.5483, 0.9336], ["Al", 0.9066, 0.9373, 0.7011], ["Al", 0.6362, 0.0241, 0.5452], ["O", 0.3711, 0.9703, 0.5613], ["O", 0.737, 0.164, 0.5672], ["O", 0.1584, 0.0007, 0.6225], ["O", 0.3712, 0.2886, 0.5487], ["O", 0.3791, 0.9395, 0.484], ["O", 0.0441, 0.1673, 0.771], ["O", 0.6942, 0.2068, 0.7259], ["O", 0.0861, 0.6686, 0.6409], ["Al", 0.0415, 0.6018, 0.9036], ["O", 0.5812, 0.4191, 0.6806], ["O", 0.5768, 0.8556, 0.8822], ["Al", 0.3005, 0.3003, 0.7144], ["O", 0.2539, 0.9613, 0.9515], ["O", 0.9883, 0.5434, 0.5681], ["Al", 0.3661, 0.8702, 0.6917], ["O", 0.2741, 0.5151, 0.942], ["O", 0.2067, 0.8686, 0.6925], ["O", 0.5985, 0.6477, 0.471], ["O", 0.1238, 0.24, 0.9299], ["O", 0.9354, 0.6423, 0.8602], ["O", 0.6827, 0.6468, 0.8897], ["O", 0.8852, 0.8783, 0.9808], ["Al", 0.1061, 0.7528, 0.6869], ["O", 0.058, 0.55, 0.4829], ["O", 0.4822, 0.6601, 0.9345], ["O", 0.8853, 0.7757, 0.5722], ["O", 0.1355, 0.8574, 0.8759], ["O", 0.456, 0.1952, 0.6615], ["Al", 0.4264, 0.288, 0.7868], ["O", 0.401, 0.3488, 0.9802], ["O", 0.2142, 0.2838, 0.499], ["O", 0.4977, 0.0457, 0.8972], ["O", 0.2997, 0.7824, 0.9155], ["O", 0.3803, 0.4187, 0.4669], ["O", 0.0145, 0.4492, 0.9056], ["O", 0.7638, 0.3978, 0.5509], ["O", 0.9052, 0.5079, 0.7028], ["O", 0.4518, 0.2762, 0.7323], ["O", 0.6056, 0.3225, 0.7923], ["O", 0.5766, 0.0088, 0.5969], ["B", 0.454, 0.0813, 0.6722], ["O", 0.6909, 0.1654, 0.8775], ["B", 0.6692, 0.428, 0.7889], ["O", 0.2336, 0.7313, 0.4881], ["O", 0.6181, 0.0507, 0.7887], ["O", 0.4099, 0.1467, 0.8109], ["Al", 0.337, 0.6187, 0.9103], ["O", 0.0508, 0.2591, 0.841], ["O", 0.5201, 0.4847, 0.521], ["O", 0.2671, 0.3017, 0.7715], ["O", 0.5332, 0.744, 0.7795], ["O", 0.0418, 0.3961, 0.7621], ["O", 0.2941, 0.595, 0.6249], ["O", 0.5486, 0.5886, 0.6379], ["O", 0.9836, 0.8028, 0.816], ["B", 0.3257, 0.9444, 0.521], ["Al", 0.3711, 0.1095, 0.8652], ["O", 0.6095, 0.5368, 0.7975], ["O", 0.4144, 0.8443, 0.9748], ["O", 0.765, 0.7823, 0.4935], ["O", 0.7827, 0.4884, 0.9493], ["O", 0.5794, 0.8608, 0.54], ["Al", 0.7892, 0.1678, 0.6846], ["O", 0.8008, 0.0155, 0.6673], ["O", 0.0871, 0.4217, 0.6485], ["Al", 0.6399, 0.4883, 0.5572], ["O", 0.8661, 0.3589, 0.6194], ["Al", 0.145, 0.0766, 0.925], ["O", 0.7981, 0.9914, 0.5391], ["Al", 0.3737, 0.425, 0.5232], ["Al", 0.6837, 0.1847, 0.7808], ["Al", 0.4726, 0.3288, 0.9309], ["O", 0.4272, 0.8249, 0.6408], ["Al", 0.123, 0.3006, 0.7914], ["O", 0.948, 0.1354, 0.5563], ["Al", 0.8598, 0.8886, 0.7964], ["O", 0.7431, 0.6774, 0.7277], ["O", 0.9997, 0.015, 0.9103], ["Al", 0.9971, 0.9116, 0.8653], ["O", 0.5865, 0.0779, 0.4971], ["O", 0.4022, 0.7242, 0.7181], ["Al", 0.429, 0.6736, 0.6274], ["O", 0.6719, 0.8257, 0.6268], ["O", 0.1827, 0.6505, 0.8822], ["O", 0.4229, 0.9049, 0.7501], ["O", 0.3892, 0.2669, 0.8881], ["O", 0.953, 0.787, 0.6949], ["O", 0.4254, 0.9451, 0.8402]]}, "structure_after_r2scan": {"lattice_angstrom": [[11.347, 0.0, 0.0], [0.0, 11.347, 0.0], [0.0, 0.0, 31.727]], "sites_fractional": [["Al", 0.0143, 0.0007, 0.4545], ["Ga", 0.2724, 0.3047, 0.4431], ["Al", 0.9755, 0.4858, 0.4451], ["Ga", 0.2602, 0.7474, 0.4374], ["Al", 0.4932, 0.0186, 0.4588], ["Ga", 0.7852, 0.2802, 0.4328], ["Al", 0.5068, 0.5182, 0.4605], ["Ga", 0.718, 0.7365, 0.4378], ["As", 0.1201, 0.3844, 0.3993], ["As", 0.3788, 0.1406, 0.408], ["As", 0.1278, 0.8824, 0.4028], ["As", 0.3889, 0.6202, 0.4013], ["As", 0.6196, 0.3874, 0.4069], ["As", 0.877, 0.108, 0.4038], ["As", 0.607, 0.8904, 0.4045], ["As", 0.8692, 0.6291, 0.4014], ["Al", 0.001, 0.2448, 0.3583], ["Ga", 0.2574, 0.0101, 0.3591], ["Al", 0.0003, 0.7531, 0.3578], ["Ga", 0.2517, 0.5032, 0.3565], ["Al", 0.5031, 0.255, 0.3594], ["Ga", 0.7452, 0.9981, 0.3576], ["Al", 0.5007, 0.755, 0.3571], ["Ga", 0.7476, 0.5008, 0.3572], ["As", 0.1246, 0.125, 0.3129], ["As", 0.3754, 0.375, 0.3129], ["As", 0.1246, 0.625, 0.3129], ["As", 0.3754, 0.875, 0.3129], ["As", 0.6246, 0.125, 0.3129], ["As", 0.8754, 0.375, 0.3129], ["As", 0.6246, 0.625, 0.3129], ["As", 0.8754, 0.875, 0.3129], ["Al", 0.0, 0.0, 0.2682], ["Ga", 0.25, 0.25, 0.2682], ["Al", 0.0, 0.5, 0.2682], ["Ga", 0.25, 0.75, 0.2682], ["Al", 0.5, 0.0, 0.2682], ["Ga", 0.75, 0.25, 0.2682], ["Al", 0.5, 0.5, 0.2682], ["Ga", 0.75, 0.75, 0.2682], ["As", 0.1246, 0.375, 0.2235], ["As", 0.3754, 0.125, 0.2235], ["As", 0.1246, 0.875, 0.2235], ["As", 0.3754, 0.625, 0.2235], ["As", 0.6246, 0.375, 0.2235], ["As", 0.8754, 0.125, 0.2235], ["As", 0.6246, 0.875, 0.2235], ["As", 0.8754, 0.625, 0.2235], ["Al", 0.0, 0.25, 0.1788], ["Ga", 0.25, 0.0, 0.1788], ["Al", 0.0, 0.75, 0.1788], ["Ga", 0.25, 0.5, 0.1788], ["Al", 0.5, 0.25, 0.1788], ["Ga", 0.75, 0.0, 0.1788], ["Al", 0.5, 0.75, 0.1788], ["Ga", 0.75, 0.5, 0.1788], ["As", 0.1246, 0.125, 0.1341], ["As", 0.3754, 0.375, 0.1341], ["As", 0.1246, 0.625, 0.1341], ["As", 0.3754, 0.875, 0.1341], ["As", 0.6246, 0.125, 0.1341], ["As", 0.8754, 0.375, 0.1341], ["As", 0.6246, 0.625, 0.1341], ["As", 0.8754, 0.875, 0.1341], ["Al", 0.9994, 0.9964, 0.0888], ["Ga", 0.2493, 0.2514, 0.0884], ["Al", 0.0094, 0.4928, 0.0868], ["Ga", 0.2547, 0.7419, 0.0881], ["Al", 0.5063, 0.9912, 0.0893], ["Ga", 0.7603, 0.2401, 0.0898], ["Al", 0.5043, 0.4967, 0.0891], ["Ga", 0.7506, 0.7493, 0.089], ["As", 0.1318, 0.3689, 0.038], ["As", 0.3762, 0.1155, 0.0472], ["As", 0.1165, 0.8559, 0.0448], ["As", 0.3845, 0.6199, 0.0432], ["As", 0.6342, 0.3676, 0.0469], ["As", 0.8901, 0.1304, 0.0435], ["As", 0.6181, 0.8607, 0.0418], ["As", 0.8857, 0.6279, 0.0455], ["Al", 0.0352, 0.242, 0.9823], ["Ga", 0.2211, 0.0103, 0.0103], ["Al", 0.9754, 0.7601, 0.9927], ["Ga", 0.2885, 0.4723, 0.9982], ["Al", 0.494, 0.2512, 0.0069], ["Ga", 0.7682, 0.9831, 0.0114], ["Al", 0.5043, 0.723, 0.9893], ["Ga", 0.7455, 0.5153, 0.007], ["Al", 0.9391, 0.4024, 0.6648], ["Al", 0.3093, 0.5863, 0.7253], ["O", 0.0205, 0.038, 0.6929], ["Al", 0.6443, 0.9845, 0.6437], ["Al", 0.035, 0.1842, 0.7122], ["Al", 0.0525, 0.2125, 0.5224], ["B", 0.4485, 0.798, 0.7497], ["Al", 0.624, 0.1115, 0.9224], ["O", 0.2241, 0.0926, 0.8813], ["Al", 0.0876, 0.501, 0.5295], ["B", 0.3368, 0.358, 0.8624], ["Al", 0.8577, 0.8667, 0.5245], ["B", 0.9663, 0.6881, 0.8169], ["O", 0.6724, 0.236, 0.6481], ["O", 0.1099, 0.1037, 0.9839], ["O", 0.7804, 0.4557, 0.7789], ["B", 0.4974, 0.9505, 0.8713], ["O", 0.0539, 0.1264, 0.4782], ["Al", 0.5619, 0.281, 0.6922], ["O", 0.1947, 0.9474, 0.5235], ["O", 0.1817, 0.196, 0.6933], ["O", 0.8299, 0.3194, 0.881], ["Al", 0.7958, 0.7299, 0.866], ["Al", 0.8732, 0.39, 0.9274], ["Al", 0.0954, 0.3342, 0.885], ["O", 0.5394, 0.0435, 0.6788], ["Al", 0.9154, 0.495, 0.7567], ["O", 0.8013, 0.2117, 0.8169], ["B", 0.2619, 0.2514, 0.5353], ["Al", 0.7447, 0.736, 0.6015], ["O", 0.7321, 0.0268, 0.9485], ["O", 0.8377, 0.6525, 0.6329], ["Al", 0.1715, 0.0337, 0.6716], ["O", 0.6682, 0.6512, 0.561], ["O", 0.9879, 0.8815, 0.4943], ["B", 0.1954, 0.7751, 0.8893], ["Al", 0.4629, 0.0201, 0.7898], ["Al", 0.8631, 0.953, 0.9329], ["Al", 0.9498, 0.1595, 0.8138], ["O", 0.5983, 0.4247, 0.6048], ["O", 0.8548, 0.8566, 0.8889], ["O", 0.1877, 0.1721, 0.5554], ["O", 0.8824, 0.3742, 0.4607], ["O", 0.3983, 0.7347, 0.5706], ["O", 0.7551, 0.7743, 0.813], ["O", 0.8381, 0.9617, 0.7494], ["Al", 0.1188, 0.8107, 0.5138], ["O", 0.4232, 0.6346, 0.8598], ["B", 0.7676, 0.2378, 0.8608], ["B", 0.8269, 0.1149, 0.5537], ["Al", 0.1743, 0.5426, 0.6584], ["Al", 0.6669, 0.6911, 0.7743], ["O", 0.3351, 0.0315, 0.6749], ["O", 0.354, 0.5611, 0.7743], ["B", 0.321, 0.8689, 0.9491], ["Al", 0.4728, 0.8848, 0.585], ["O", 0.0119, 0.6917, 0.9463], ["O", 0.116, 0.7342, 0.562], ["O", 0.913, 0.2575, 0.689], ["Al", 0.9002, 0.4182, 0.5677], ["Al", 0.5369, 0.7167, 0.8844], ["Al", 0.981, 0.6849, 0.5962], ["O", 0.2266, 0.3944, 0.8649], ["O", 0.4097, 0.3979, 0.8299], ["Al", 0.2577, 0.6619, 0.567], ["Al", 0.7137, 0.3073, 0.6007], ["O", 0.2433, 0.5212, 0.5412], ["O", 0.5516, 0.2124, 0.9555], ["O", 0.5468, 0.4471, 0.9135], ["O", 0.2922, 0.4576, 0.6916], ["O", 0.0207, 0.3596, 0.5383], ["O", 0.1738, 0.6385, 0.7066], ["O", 0.9029, 0.3068, 0.9706], ["Al", 0.8424, 0.6654, 0.6889], ["Al", 0.2131, 0.0288, 0.5736], ["Al", 0.6253, 0.7393, 0.5169], ["O", 0.9267, 0.0128, 0.8284], ["B", 0.5648, 0.4845, 0.643], ["O", 0.9655, 0.6212, 0.7833], ["Al", 0.4475, 0.5475, 0.8146], ["O", 0.6294, 0.6216, 0.9854], ["Al", 0.6347, 0.557, 0.9333], ["Al", 0.8948, 0.9472, 0.7], ["Al", 0.6279, 0.031, 0.5444], ["O", 0.3617, 0.9788, 0.5585], ["O", 0.7274, 0.1733, 0.5676], ["O", 0.1483, 0.0031, 0.619], ["O", 0.3624, 0.2968, 0.5495], ["O", 0.3755, 0.9376, 0.482], ["O", 0.0318, 0.1711, 0.7671], ["O", 0.6869, 0.2228, 0.726], ["O", 0.0725, 0.6757, 0.6401], ["Al", 0.0377, 0.6067, 0.9028], ["O", 0.5709, 0.4317, 0.6801], ["O", 0.5709, 0.862, 0.8792], ["Al", 0.3028, 0.3024, 0.7071], ["O", 0.2471, 0.9626, 0.9526], ["O", 0.9771, 0.5529, 0.5669], ["Al", 0.353, 0.8787, 0.6895], ["O", 0.2737, 0.5259, 0.9445], ["O", 0.1947, 0.8776, 0.6909], ["O", 0.5953, 0.6513, 0.4711], ["O", 0.0978, 0.242, 0.9281], ["O", 0.9337, 0.6476, 0.8588], ["O", 0.6787, 0.6533, 0.8888], ["O", 0.8796, 0.8797, 0.9814], ["Al", 0.0958, 0.7595, 0.6855], ["O", 0.0521, 0.5619, 0.4823], ["O", 0.4831, 0.6686, 0.9335], ["O", 0.8754, 0.7884, 0.5718], ["O", 0.1327, 0.8615, 0.8753], ["O", 0.4248, 0.219, 0.6661], ["Al", 0.4019, 0.2954, 0.7859], ["O", 0.3971, 0.3505, 0.9813], ["O", 0.2077, 0.2925, 0.4988], ["O", 0.4911, 0.0498, 0.8971], ["O", 0.2983, 0.788, 0.9148], ["O", 0.3772, 0.4207, 0.4665], ["O", 0.0088, 0.4551, 0.9048], ["O", 0.7525, 0.4075, 0.55], ["O", 0.8942, 0.5191, 0.7007], ["O", 0.4503, 0.2915, 0.7344], ["O", 0.6094, 0.3384, 0.7954], ["O", 0.565, 0.018, 0.596], ["B", 0.435, 0.0998, 0.6713], ["O", 0.681, 0.1714, 0.8768], ["B", 0.6682, 0.4431, 0.7906], ["O", 0.2351, 0.7332, 0.4927], ["O", 0.6041, 0.0676, 0.7877], ["O", 0.3926, 0.1551, 0.8105], ["Al", 0.3359, 0.6239, 0.9107], ["O", 0.0487, 0.2671, 0.8365], ["O", 0.5093, 0.495, 0.5214], ["O", 0.254, 0.3066, 0.766], ["O", 0.5285, 0.7597, 0.777], ["O", 0.0298, 0.3985, 0.7558], ["O", 0.2813, 0.6083, 0.6213], ["O", 0.5335, 0.5989, 0.6371], ["O", 0.9807, 0.8097, 0.8155], ["B", 0.3185, 0.9485, 0.5181], ["Al", 0.3637, 0.115, 0.8653], ["O", 0.604, 0.5509, 0.7985], ["O", 0.4066, 0.845, 0.9764], ["O", 0.758, 0.7912, 0.493], ["O", 0.7747, 0.4953, 0.9472], ["O", 0.5744, 0.8687, 0.5402], ["Al", 0.7762, 0.1802, 0.6835], ["O", 0.7854, 0.0275, 0.6682], ["O", 0.0783, 0.4297, 0.6478], ["Al", 0.6303, 0.5, 0.5565], ["O", 0.8552, 0.369, 0.6181], ["Al", 0.1367, 0.0823, 0.9263], ["O", 0.7896, 0.0023, 0.5382], ["Al", 0.3647, 0.4314, 0.5223], ["Al", 0.6744, 0.1997, 0.7809], ["Al", 0.4682, 0.3325, 0.9317], ["O", 0.4196, 0.8357, 0.6396], ["Al", 0.1107, 0.3043, 0.7852], ["O", 0.9375, 0.15, 0.5537], ["Al", 0.858, 0.8957, 0.7961], ["O", 0.7369, 0.6891, 0.727], ["O", 0.9949, 0.0141, 0.9122], ["Al", 0.9942, 0.9166, 0.8656], ["O", 0.5763, 0.084, 0.4969], ["O", 0.3926, 0.7352, 0.7169], ["Al", 0.4162, 0.6846, 0.625], ["O", 0.6672, 0.8383, 0.6288], ["O", 0.1802, 0.6548, 0.8828], ["O", 0.4133, 0.9171, 0.7478], ["O", 0.3865, 0.2711, 0.8884], ["O", 0.9429, 0.7966, 0.6941], ["O", 0.4176, 0.9555, 0.839]]}, "definitions": "The barrier for holes is the channel's valence edge less the insulator's, and that for electrons is the insulator's conduction edge less the channel's. By our own rule, the glass's valence edge passes over one filled level for every 20 anions, which in oxides usually puts it 0.2 to 0.7 eV under the highest, and with nitrogen can put it further. Its conduction edge passes over up to as many empty levels that are spread over fewer than ten atoms.", "run_times": ["r²SCAN and HSE06 on the channel's crystal in our DFT code (8 atoms): 41 s on 16 vCPUs (AMD EPYC).", "melt, quench and vibrations of the glass with PET-MAD, 6 runs (125 atoms): 2,218 to 2,417 s each on 4 vCPUs (AMD EPYC).", "r²SCAN relaxation of the glass in our DFT code, 6 runs (125 atoms): 104 to 280 s each on 16 vCPUs (AMD EPYC).", "levels of the glass in our DFT code, once with HSE06 and twice with dielectric-dependent PBE0, 6 runs (125 atoms): 142 to 406 s each on 16 vCPUs (AMD EPYC, Intel Xeon).", "melt and quench of the insulator on the channel with PET-MAD, 10 runs (260 atoms): 678 to 2,804 s each on 16 vCPUs (AMD EPYC, Intel Xeon).", "r²SCAN relaxation of the stack in our DFT code, 10 runs (260 atoms): 197 to 382 s each on 16 vCPUs (AMD EPYC, Intel Xeon)."]}